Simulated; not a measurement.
{"formula": "ScCoRh2C", "space_group": "P4/mmm", "property": "electric field gradients and quadrupole couplings", "method": {"name": "r²SCAN", "program": "dft", "known_error": "In our tests on 74 crystals, none a known magnet or with a U, 83 quadrupole couplings lay typically 10% from the measured ones, but small ones can be far off, and in four salts with nearly degenerate d orbitals Fe's Mössbauer splittings were mostly 1.6 to 3 times too large."}, "notes": ["The gradients are for atoms at rest. Vzz is the tensor's principal value of largest size. A coupling is the size of eQVzz/h, for the isotope's tabulated quadrupole moment Q (Stone, IAEA, INDC(NDS)-0833, 2021).", "The gradients are those of the magnetic state, whose order, uneven filling of the orbitals or slight distortion can give a site a gradient or an asymmetry that the structure's symmetry forbids. Where it makes a site's atoms differ, the largest is given. An NQR line leaves out the hyperfine field of that order, which would split it.", "The remaining notes are on the crystal's structure and ground state.", "r²SCAN puts the magnetic metals Cr, Fe and Co too low in energy beside many of their compounds, so one that has been made can seem unstable, most of all where that element is among its competing phases.", "r²SCAN can give a metal moments that are too large, or that the real one lacks, and can choose the wrong order."], "caution": "Some of these results are doubtful; see the notes after them.", "structure": {"cell": {"a": 4.089, "c": 3.787}, "sites": [["Sc", "1a", 0, 0, 0], ["Co", "1c", 0.5, 0.5, 0], ["Rh", "2e", 0, 0.5, 0.5], ["C", "1d", 0.5, 0.5, 0.5]], "relaxed_in": "r²SCAN", "starting_structure": "a calculated one from the Alexandria database"}, "values": {"sites": {"Sc": {"Vzz_1e21_V_per_m2": -0.59, "asymmetry": 0.0, "Vzz_axis": "along c", "isotope": "45Sc", "quadrupole_coupling_size_MHz": 3.12, "highest_NQR_line_MHz": 0.67}, "Co": {"Vzz_1e21_V_per_m2": 2.38, "asymmetry": 0.0, "isotope": "59Co", "quadrupole_coupling_size_MHz": 24.2, "highest_NQR_line_MHz": 5.18}, "Rh": {"Vzz_1e21_V_per_m2": 3.19, "asymmetry": 0.59}, "C": {"Vzz_1e21_V_per_m2": -0.85, "asymmetry": 0.0}}}, "ground_state": {"method": "r²SCAN", "program": "dft", "energy_above_hull_meV_per_atom": 122, "magnetic_order": "antiferromagnetic"}, "notes_on_the_results": {"notes": ["At Co, Rh and C, a coarser mesh of k-points may change the gradient by up to a quarter, or by 0.04 × 10²¹ V/m² where it is small."]}, "run_times": {"this_property": ["r²SCAN single point with electric field gradients, 2 runs (10 atoms, spin-polarised): 55 s (1,536 k-points) and 3.0 min (15×15×15 k-mesh) on 16 vCPUs (Intel Xeon)."]}}